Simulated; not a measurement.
{"formula": "Sc3RhGa2AlGe2", "space_group": "Amm2", "property": "plasma frequency and Fermi velocity", "method": {"name": "r²SCAN", "program": "The DFT code and BoltzTraP2 26.3.1", "known_error": "In our tests on 28 metals, its plasma frequencies missed the measured ones by 13% in the median and were mostly too high, most of all in the magnets Fe and FeSn, at 1.7 and 2.6 times the measured."}, "notes": ["BoltzTraP2 interpolated the bands from 225 irreducible k-points. The sums over the Fermi surface are at 300 K, without spin–orbit coupling. The plasma frequency is Drude's, unscreened. All electrons are taken to have one mean free path λ, which isn't calculated. Correlations that make electrons heavier are left out."], "values": {"plasma_frequency_eV": 2.73, "rms_fermi_velocity_1e5_m_per_s": 4.19, "resistivity_times_mean_free_path_1e-16_ohm_m2": 28.9, "lowest_plasma_frequency_eV": 2.66, "highest_plasma_frequency_eV": 2.88, "resistivity_times_mean_free_path_along_best_axis_1e-16_ohm_m2": 22.8, "resistivity_times_mean_free_path_along_worst_axis_1e-16_ohm_m2": 33.9}, "structure": {"cell": {"a": 4.055, "b": 11.561, "c": 6.616}, "sites": [["Sc", "2a", 0, 0, 0], ["Sc", "4d", 0, 0.2076, 0.3804], ["Rh", "2a", 0, 0, 0.5831], ["Ga", "4e", 0.5, 0.1211, 0.7045], ["Al", "2b", 0.5, 0, 0.3532], ["Ge", "4e", 0.5, 0.1649, 0.0879]], "relaxed_in": "r²SCAN", "starting_structure": "a calculated one from the Open Quantum Materials Database"}, "ground_state": {"method": "r²SCAN", "program": "dft", "energy_above_hull_meV_per_atom": 0, "magnetic_order": "none"}, "notes_on_the_results": {"notes": ["The plasma frequency is 2.88 eV along a, 2.66 along c and 2.66 along b, with a root mean square of 2.73. On their own k-mesh, these sums have 0.28 states per eV and atom at the Fermi level.", "The resistivity times λ is 22.8 × 10⁻¹⁶ Ω m² along a, 32.7 along c and 33.9 along b, with a harmonic mean of 28.9."]}, "run_times": {"this_property": ["r²SCAN single point with band energies (9 atoms, 288 k-points, bands at 92 k-points): 40 s on 4 vCPUs (AMD EPYC).", "r²SCAN single point with band energies, 2 runs (9 atoms, 288 k-points): 17 s (bands at 225 k-points) and 21 s (bands at 320 k-points) on 16 vCPUs (AMD EPYC).", "BoltzTraP2, band interpolation and Boltzmann transport, 2 runs (9 atoms, 6 bands): 4 s (92 irreducible k-points) and 4 s (225 irreducible k-points) on 4 vCPUs (Intel Xeon).", "Together these used 13 vCPU-minutes."]}}